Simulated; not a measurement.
{"material": "amorphous Fe₆₈B₂₆Zr₆", "nominal_atomic_percent": {"B": 26.0, "Fe": 68.0, "Zr": 6.0}, "how_its_cells_were_made": "The learned potential PET-OMat-S 1.0 cooled 4 melts of about 100 atoms (starting temperature 2400 to 2700 K) at 66 to 74 K/ps, with its pressure corrected to DFT's, to 45% of their starting temperature, and then to 300 K in a few ps. VASP, in r²SCAN at one k-point, with collinear spin from a ferromagnetic start, then relaxed each glass's atoms and volume at 0 K. So fast a quench leaves more disorder than a real glass has, and the composition may really crystallise or unmix.", "cell": "Number 2 of 4. One cell's values scatter about the glass's.", "atoms_in_the_cell": {"B": 26, "Fe": 68, "Zr": 6}, "structure": {"method": "A learned potential's quench, relaxed in r²SCAN by VASP.", "cubic_cell_side_angstrom": 10.261, "positions_angstrom": {"B": [[9.45, 0.16, 2.78], [4.75, 2.4, 5.92], [4.52, 3.2, 9.6], [5.71, 6.63, 10.04], [8.93, 8.73, 6.38], [1.64, 2.02, 6.82], [5.93, 3.69, 5.29], [2.07, 6.92, 3.91], [6.88, 0.09, 8.02], [0.99, 9.08, 8.28], [7.7, 4.79, 8.44], [10.25, 8.64, 5.22], [7.03, 7.71, 0.32], [3.06, 3.01, 5.81], [3.98, 9.35, 10.01], [6.81, 9.34, 0.86], [8.55, 6.91, 0.49], [4.16, 9.28, 2.7], [2.61, 1.48, 3.39], [7.44, 5.91, 3.96], [8.01, 7.55, 3.39], [1.0, 5.52, 7.98], [2.94, 9.96, 3.7], [6.46, 9.96, 4.88], [8.43, 7.24, 7.18], [10.08, 3.88, 5.34]], "Fe": [[5.65, 4.83, 8.94], [6.36, 3.63, 2.94], [6.42, 2.93, 0.32], [3.0, 0.89, 5.5], [6.83, 5.63, 6.43], [1.36, 2.48, 4.71], [8.47, 3.43, 1.94], [8.66, 3.27, 9.44], [0.57, 5.92, 4.98], [4.52, 9.12, 4.93], [3.22, 4.78, 8.61], [9.13, 1.21, 0.66], [4.11, 3.08, 4.0], [0.34, 7.6, 6.96], [2.52, 6.44, 6.89], [2.85, 5.02, 4.42], [4.48, 2.4, 1.57], [8.45, 9.4, 4.33], [5.09, 6.82, 7.83], [8.5, 8.66, 1.76], [4.37, 4.59, 6.46], [2.22, 8.34, 2.31], [6.55, 6.56, 2.2], [5.83, 8.87, 9.21], [2.04, 8.98, 10.18], [6.4, 7.55, 4.72], [8.08, 4.12, 4.75], [0.41, 9.68, 1.37], [6.99, 0.74, 9.9], [0.61, 1.72, 2.24], [8.76, 1.21, 8.43], [5.11, 0.13, 1.18], [4.9, 8.01, 1.15], [4.07, 7.17, 3.29], [0.03, 7.85, 3.32], [1.37, 7.2, 8.98], [0.29, 7.25, 0.88], [4.82, 0.84, 3.71], [6.76, 1.87, 4.94], [5.33, 0.46, 6.57], [0.9, 10.25, 3.95], [6.69, 8.59, 6.81], [3.66, 7.13, 9.61], [3.47, 2.45, 7.77], [1.78, 5.31, 0.13], [6.23, 8.97, 2.95], [4.48, 1.09, 9.43], [0.47, 0.05, 6.55], [2.29, 3.41, 2.38], [7.43, 5.11, 0.46], [9.78, 2.45, 6.75], [0.11, 4.03, 3.35], [9.28, 5.01, 7.03], [8.77, 6.94, 5.2], [4.34, 6.92, 5.65], [9.02, 5.86, 2.44], [9.28, 1.84, 4.39], [7.38, 6.7, 8.76], [1.47, 5.79, 2.41], [8.05, 0.38, 6.33], [1.56, 4.19, 6.5], [0.78, 3.55, 8.63], [9.62, 5.72, 9.35], [0.22, 3.7, 0.83], [2.08, 8.45, 5.14], [2.6, 2.91, 0.06], [2.77, 0.5, 1.55], [5.42, 5.35, 4.19]], "Zr": [[7.24, 1.07, 2.46], [4.34, 5.07, 1.35], [3.34, 9.16, 7.58], [1.12, 0.99, 9.25], [8.91, 8.87, 9.05], [6.63, 2.71, 7.56]]}}, "density": {"method": "The volume that VASP's r²SCAN gave after the learned potential's quench.", "known_error": "Against 31 measured amorphous metals it was 3% high on average, and its root-mean-square error in a change was 9%.", "g_per_cm3": 7.11}}